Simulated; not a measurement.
{"formula": "LaTiNbGe2", "space_group": "I-4m2", "property": "magnetic ground state among collinear orders", "method": {"name": "r²SCAN", "program": "dft", "known_error": "On metals with no moment on V to Ni or in an f shell in our tests, it told rightly whether a magnet has a net moment or is an antiferromagnet in 4 of 7, gave moments to 7 of 18 that have no magnetic order, and made weak magnets' moments several times too large. Its competing phases and elements may have used any of our builds. Put on one zero, their energies agreed within 0.13 meV per atom in nine of ten, but about one magnetic run in fifty ended in another state."}, "notes": ["The moments are spins alone, and a site's is that within a sphere whose radius is about 0.4 of its atom's shortest bond."], "caution": "Some of these results are doubtful; see the notes after them.", "values": {"magnetic_order": "antiferromagnetic", "kind_of_order_is_decided_in_this_method": true, "net_moment_μB_per_formula_unit": 0.0, "site_moments_μB": {"Ti": [0.44, -0.44]}, "list_of_orders": [{"order": "the ground state's order (spins opposed in half of the Ti–Ti pairs at 4.13 Å)", "energy_meV_per_magnetic_atom": -3.1}, {"order": "no moments", "energy_meV_per_magnetic_atom": 0}]}, "structure": {"cell": {"a": 4.134, "c": 12.152}, "sites": [["La", "2a", 0, 0, 0], ["Ti", "2c", 0, 0.5, 0.25], ["Nb", "2d", 0, 0.5, 0.75], ["Ge", "4e", 0, 0, 0.3901]], "relaxed_in": "r²SCAN", "starting_structure": "a calculated one from the Alexandria database"}, "ground_state": {"method": "r²SCAN", "program": "dft", "energy_above_hull_meV_per_atom": 69}, "notes_on_the_results": {"notes": ["By their coarse meshes of k-points, the list's energies can be several meV off.", "Spins are opposed in half of the Ti–Ti pairs at 4.13 Å and in all at 5.85 Å. The spins form alternating (101) layers, 3.9 Å apart. Only some starts reach its moments, and DFT often gives such a metal moments that the real one lacks, so this one's may not be real.", "This is the lowest state found from seven collinear starts. The list's distances and energies, per Ti, are from rougher runs with fewer k-points, on the structure relaxed from parallel spins. With the two compared states relaxed and with the full k-points, this state lies 6.8 meV per Ti below the state without moments.", "In its magnetic order, a distortion strains the crystal by up to 0.4%, which is averaged out in the structure that is given."]}}